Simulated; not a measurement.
{"formula": "Ag2PtIn", "space_group": "P4/mmm", "property": "electric field gradients and quadrupole couplings", "method": {"name": "r²SCAN", "program": "dft", "known_error": "These runs use's own PAW data, which differ from the ground state's."}, "notes": ["The gradients are for atoms at rest. Vzz is the tensor's principal value of largest size. A coupling is the size of eQVzz/h, for the isotope's tabulated quadrupole moment Q (Stone, IAEA, INDC(NDS)-0833, 2021).", "Spin–orbit coupling is left out, which can move the gradients at and beside Pt and In. In our tests it moved some heavy elements' by next to nothing, and Bi's in Bi₂Se₃ by over half.", "We haven't compared a gradient at Pt with measurement, so the known error doesn't cover it."], "caution": "Some of these results are doubtful; see the notes after them.", "values": {"sites": {"Ag": {"Vzz_1e21_V_per_m2": 6.79, "asymmetry": 0.64}, "Pt": {"Vzz_1e21_V_per_m2": -9.58, "asymmetry": 0.0, "Vzz_axis": "along c"}, "In": {"Vzz_1e21_V_per_m2": 8.05, "asymmetry": 0.0, "isotope": "115In", "quadrupole_coupling_size_MHz": 150, "highest_NQR_line_MHz": 25.0}}}, "structure": {"cell": {"a": 3.99, "c": 4.38}, "sites": [["Ag", "2e", 0, 0.5, 0.5], ["Pt", "1a", 0, 0, 0], ["In", "1c", 0.5, 0.5, 0]], "relaxed_in": "r²SCAN", "starting_structure": "a calculated one from the Alexandria database"}, "ground_state": {"method": "r²SCAN", "program": "dft", "energy_above_hull_meV_per_atom": 96, "magnetic_order": "none"}, "notes_on_the_results": {"notes": ["By Löwdin's projections in the DFT code, Pt's d orbitals hold 9.23 electrons, and dxy + dx²−y² − (dxz + dyz)/2 − dz² is −0.08, with z along the axis of Vzz. These counts move charge from anions to cations, so they compare only between sites with like neighbours, and to about 0.03 electron. A positive imbalance makes Vzz more positive, but uneven p orbitals, which aren't counted, often outweigh it.", "The gradient at Pt is what is left of large parts that cancel.", "At Ag and In, a coarser mesh of k-points may change the gradient by up to a quarter, or by 0.04 × 10²¹ V/m² where it is small."]}, "run_times": {"this_property": ["r²SCAN single point with electric field gradients (4 atoms, 14,112 k-points): 1.7 min on 4 vCPUs (Intel Xeon).", "r²SCAN single point with electric field gradients on a coarser k-mesh as a check (4 atoms, 5,780 k-points): 23 s on 4 vCPUs (Intel Xeon).", "r²SCAN single point (4 atoms, 2,880 k-points): 21 s on 4 vCPUs (AMD EPYC).", "Together these used 9.7 vCPU-minutes."]}}